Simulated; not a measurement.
{"formula": "CoNi4Pd3", "space_group": "I4/mmm", "property": "plasma frequency and Fermi velocity", "method": {"name": "r²SCAN", "program": "The DFT code and BoltzTraP2 26.3.1", "known_error": "In our tests on 28 metals, its plasma frequencies missed the measured ones by 13% in the median and were mostly too high, most of all in the magnets Fe and FeSn, at 1.7 and 2.6 times the measured."}, "notes": ["BoltzTraP2 interpolated the bands from 3738 irreducible k-points. The sums over the Fermi surface are at 300 K, without spin–orbit coupling. The plasma frequency is Drude's, unscreened. All electrons are taken to have one mean free path λ, which isn't calculated. Correlations that make electrons heavier are left out.", "These are the figures of the magnetic order that is given, and can change much with that order.", "The remaining notes are on the crystal's structure and ground state.", "r²SCAN puts the magnetic metals Cr, Fe and Co too low in energy beside many of their compounds, so one that has been made can seem unstable, most of all where that element is among its competing phases.", "r²SCAN can give a metal moments that are too large, or that the real one lacks, and can choose the wrong order."], "values": {"plasma_frequency_eV": 5.53, "rms_fermi_velocity_1e5_m_per_s": 3.75, "resistivity_times_mean_free_path_1e-16_ohm_m2": 7.99, "lowest_plasma_frequency_eV": 5.31, "highest_plasma_frequency_eV": 5.64, "resistivity_times_mean_free_path_along_best_axis_1e-16_ohm_m2": 7.42, "resistivity_times_mean_free_path_along_worst_axis_1e-16_ohm_m2": 9.43, "spin_polarisation_of_current_percent": 24}, "structure": {"cell": {"a": 3.745, "c": 14.138}, "sites": [["Co", "2a", 0, 0, 0], ["Ni", "8g", 0, 0.5, 0.1202], ["Pd", "2b", 0, 0, 0.5], ["Pd", "4e", 0, 0, 0.2508]], "relaxed_in": "r²SCAN", "starting_structure": "a calculated one from the Alexandria database"}, "ground_state": {"method": "r²SCAN", "program": "dft", "energy_above_hull_meV_per_atom": 52, "magnetic_order": "ferromagnetic"}, "notes_on_the_results": {"notes": ["The plasma frequency is 5.64 eV in the ab plane and 5.31 along c, with a root mean square of 5.53.", "The resistivity times λ is 7.42 × 10⁻¹⁶ Ω m² in the ab plane and 9.43 along c, with a harmonic mean of 7.99.", "The mean plasma frequency is 4.36 eV for the majority spin and 3.40 eV for the minority spin, which add in squares. In these sums the two spins have 0.13 and 0.90 states per eV and atom, with root-mean-square velocities of 8.35 and 2.46 × 10⁵ m/s. With one relaxation time, the current's spin polarisation is 24%, in favour of the majority spin."]}, "run_times": {"this_property": ["r²SCAN single point with band energies, 20 runs (8 atoms, 1,024 k-points, spin-polarised): from 15 s (bands at 87 k-points) to 32 s (bands at 415 k-points) on 16 vCPUs (AMD EPYC), summing to 8.2 min.", "BoltzTraP2, band interpolation and Boltzmann transport, 4 runs (8 atoms, 20 bands): from 49 s (87 irreducible k-points) to 75 s (1,368 irreducible k-points) on 4 vCPUs (AMD EPYC), summing to 3.8 min.", "BoltzTraP2, band interpolation and Boltzmann transport (8 atoms, 20 bands, 3,738 irreducible k-points): 1.9 min on 32 vCPUs (AMD EPYC).", "Together these used 3.5 vCPU-hours."]}}